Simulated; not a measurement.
{"formula": "Y2Pt4CuSb3", "space_group": "P-4m2", "property": "electric field gradients and quadrupole couplings", "method": {"name": "r²SCAN", "program": "dft", "known_error": "These runs use's own PAW data, which differ from the ground state's."}, "notes": ["The gradients are for atoms at rest. Vzz is the tensor's principal value of largest size. A coupling is the size of eQVzz/h, for the isotope's tabulated quadrupole moment Q (Stone, IAEA, INDC(NDS)-0833, 2021). A site's number counts its element's sites in the structure's order.", "Spin–orbit coupling is left out, which can move the gradients at and beside Pt and Sb. In our tests it moved some heavy elements' by next to nothing, and Bi's in Bi₂Se₃ by over half."], "caution": "Some of these results are doubtful; see the notes after them.", "structure": {"cell": {"a": 4.414, "c": 10.628}, "sites": [["Y", "2g", 0, 0.5, 0.2496], ["Pt", "1a", 0, 0, 0], ["Pt", "1b", 0.5, 0.5, 0], ["Pt", "2g", 0, 0.5, 0.6262], ["Cu", "1c", 0.5, 0.5, 0.5], ["Sb", "1d", 0, 0, 0.5], ["Sb", "2g", 0, 0.5, 0.8633]], "relaxed_in": "r²SCAN", "starting_structure": "a guess, made by putting other elements into a known structure and scaling its cell"}, "values": {"sites": {"Y": {"Vzz_1e21_V_per_m2": -1.53, "asymmetry": 0.53}, "Pt1": {"Vzz_1e21_V_per_m2": -3.25, "asymmetry": 0.0, "Vzz_axis": "along c"}, "Pt2": {"Vzz_1e21_V_per_m2": -3.26, "asymmetry": 0.0, "Vzz_axis": "along c"}, "Pt3": {"Vzz_1e21_V_per_m2": 6.63, "asymmetry": 0.68, "Vzz_axis": "at right angles to c"}, "Cu": {"Vzz_1e21_V_per_m2": 0.44, "asymmetry": 0.0, "isotope": "63Cu", "quadrupole_coupling_size_MHz": 2.33, "highest_NQR_line_MHz": 1.16}, "Sb1": {"Vzz_1e21_V_per_m2": 1.62, "asymmetry": 0.0, "isotope": "121Sb", "quadrupole_coupling_size_MHz": 21.3, "highest_NQR_line_MHz": 6.38}, "Sb2": {"Vzz_1e21_V_per_m2": 2.36, "asymmetry": 0.56, "isotope": "121Sb", "quadrupole_coupling_size_MHz": 31.0, "highest_NQR_line_MHz": 8.81}}}, "ground_state": {"method": "r²SCAN", "program": "dft", "energy_above_hull_meV_per_atom": 182, "magnetic_order": "none"}, "notes_on_the_results": {"notes": ["By Löwdin's projections in the DFT code, Pt1's d orbitals hold 9.17 electrons, and dxy + dx²−y² − (dxz + dyz)/2 − dz² is +0.07, with z along the axis of Vzz; Pt2's d orbitals hold 9.17 electrons, and dxy + dx²−y² − (dxz + dyz)/2 − dz² is +0.05, with z along the axis of Vzz; Pt3's d orbitals hold 9.14 electrons, and dxy + dx²−y² − (dxz + dyz)/2 − dz² is −0.10, with z along the axis of Vzz. These counts move charge from anions to cations, so they compare only between sites with like neighbours, and to about 0.03 electron. A positive imbalance makes Vzz more positive, but uneven p orbitals, which aren't counted, often outweigh it.", "The gradient at Pt1, Pt2 and Pt3 is what is left of large parts that cancel.", "At Y, Cu, Sb1 and Sb2, a coarser mesh of k-points may change the gradient by up to a quarter, or by 0.04 × 10²¹ V/m² where it is small.", "We haven't compared a gradient at Pt1, Pt2 and Pt3 with measurement, so the known error doesn't cover it."]}, "run_times": {"this_property": ["r²SCAN single point with electric field gradients (10 atoms, 1,960 k-points): 2.1 min on 4 vCPUs (Intel Xeon).", "r²SCAN single point with electric field gradients on a coarser k-mesh as a check (10 atoms, 968 k-points): 58 s on 4 vCPUs (Intel Xeon).", "r²SCAN single point (10 atoms, 432 k-points): 53 s on 4 vCPUs (AMD EPYC).", "Together these used 16 vCPU-minutes."]}}